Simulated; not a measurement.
{"formula": "ZrSnO4", "space_group": "C2/c", "property": "Bader charges", "method": {"name": "r²SCAN, with Bader's analysis of the density", "program": "our DFT code", "known_error": "In our tests on over 100 crystals, our DFT code's and VASP's mean charges of an element differed by 0.01 e in the median, and by about 0.3 e at most, in perchlorates, where our DFT code's match a calculation with all the electrons."}, "notes": ["A Bader charge is not an oxidation state: in a salt it's usually smaller, and in an alloy it also counts how the atoms share the space.", "Our own script averages the atoms' charges, and gives any maximum of the density on a bond between two like atoms of a non-metal or metalloid to those atoms.", "The values leave out spin–orbit coupling.", "The remaining notes are on the crystal's structure and ground state.", "The gap in r²SCAN is typically 20 to 30% too narrow, by our tests."], "caution": "The crystal's structure or ground state is in some doubt; see the notes after the results.", "values": {"mean_charges_e": {"Zr": 2.72, "Sn": 2.58, "O": -1.32}, "mean_basin_volumes_Å3": {"Zr": 9.9, "Sn": 10.0, "O": 12.2}}, "structure": {"cell": {"a": 6.844, "b": 10.61, "c": 5.061, "beta": 131.5}, "sites": [["Zr", "4e", 0, 0.1366, 0.25], ["Sn", "4e", 0, 0.5978, 0.25], ["O", "8f", 0.1783, 0.2851, 0.6601], ["O", "8f", 0.2432, 0.031, 0.7441]], "relaxed_in": "r²SCAN", "starting_structure": "a calculated one from the Alexandria database"}, "ground_state": {"method": "r²SCAN", "program": "our DFT code", "energy_above_hull_meV_per_atom": 67, "magnetic_order": "none"}, "notes_on_the_results": {"notes": ["The remaining notes are on the crystal's structure and ground state.", "Another structure of this formula, one from Alexandria in space group Cmmm, lies 26 meV per atom below the crystal."]}, "run_times": {"this_property": ["Our DFT code, r²SCAN single point with Bader charges (12 atoms, 288 k-points): 19 s on 4 vCPUs (AMD EPYC)."]}}